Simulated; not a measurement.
{"formula": "Np2Ti2O5S2", "space_group": "I4/mmm", "property": "effective masses", "method": {"name": "r²SCAN without spin–orbit coupling or phonons, as the bare bands' conductivity masses, averaged over each edge's carriers at 300 K", "program": "The DFT code and BoltzTraP2 26.3.1", "known_error": "Our tests don't cover masses that fail their checks, or that are from a gap under 0.1 eV."}, "notes": ["Carrier masses, by BoltzTraP2 on the DFT code's bands in r²SCAN without spin–orbit coupling, whose gap is 0.07 eV. They are averaged over the carriers in all of a band edge's valleys at 300 K, with one relaxation time, and over magnetic domains. Below, k is in the reciprocal axes of the conventional cell. The figures in these notes are only a guide, and aren't given as values.", "Values are capped at 50 mₑ. A heavier mass is only rough, and the interpolation's noise can make it far too light.", "In reality an actinide's 5f bands are much changed by spin–orbit coupling and by correlation, which are left out, so the figures for any edge that is made of them are only a rough guide.", "The remaining notes are on the crystal's structure and ground state.", "A partly filled 5f shell has several states in r²SCAN, and a calculation can end in one that is up to 0.1 eV per atom above the lowest, with another gap and another ranking of the magnetic orders.", "The ground state's moments on neptunium are the spins alone, without the orbital moments that spin–orbit coupling brings. The real moments on neptunium, and their order, may be quite different, or they may vanish.", "r²SCAN puts the filled 5f levels of neptunium too high and the empty ones too low, so the real gap may be much wider than r²SCAN's, as it was by 1.5 to 2 eV in our tests of three dioxides.", "r²SCAN can choose the wrong magnetic order, or give one to a crystal that really has none."], "caution": "Some of these results are doubtful; see the notes after them.", "structure": {"cell": {"a": 3.854, "c": 23.021}, "sites": [["Np", "4e", 0, 0, 0.335], ["Ti", "4e", 0, 0, 0.0781], ["O", "2a", 0, 0, 0], ["O", "8g", 0, 0.5, 0.0975], ["S", "4e", 0, 0, 0.204]], "relaxed_in": "r²SCAN", "starting_structure": "a calculated one from the Alexandria database"}, "values": {"electron_mass_mₑ": null, "hole_mass_mₑ": null}, "ground_state": {"method": "r²SCAN", "program": "dft", "energy_above_hull_meV_per_atom": 0, "magnetic_order": "ferromagnetic", "kind_of_order_is_decided_in_this_method": false}, "notes_on_the_results": {"notes": ["Electrons, whose edge lies at Γ: 0.92 mₑ in the ab plane and 89 along c, with a harmonic mean of 1.37. Their density-of-states mass, that of one band with both spins which would hold as many carriers as all their valleys do, is 2.51 mₑ. At the edge's own wavevector, the next band of its spin lies 0.04 eV higher. Among the states within 0.1 eV of the edge, that vertical distance falls to about 0.03 eV. The other spin's edge lies about 0.01 eV higher.", "Holes, whose edge lies at a point near k = (0.13, 0.07, 0.25): 3.79 mₑ in the ab plane and 180 along c, with a harmonic mean of 5.63. Their density-of-states mass, that of one band with both spins which would hold as many carriers as all their valleys do, is 8.95 mₑ. At the edge's own wavevector, the next band of its spin lies 0.12 eV lower. Among the states within 0.1 eV of the edge, that vertical distance falls to zero. The other spin's edge lies about 1.67 eV lower.", "With a gap under 0.1 eV the masses are unsure, since a slight error in the levels could close it, or change a light mass greatly.", "The remaining notes are on the crystal's structure and ground state.", "The magnetic order is undecided, since the lowest states are too close to rank with confidence.", "A distortion to a lower symmetry strains the crystal by up to 0.6% and shifts atoms by up to 0.03 Å, which is averaged out in the structure that is given."]}, "run_times": {"this_property": ["r²SCAN single point with band energies, 6 runs (11 atoms, 630 k-points, spin-polarised): from 2.6 min (bands at 254 k-points) to 3.3 min (bands at 2 k-points) on 16 vCPUs (Intel Xeon), summing to 17 min.", "BoltzTraP2, band interpolation and Boltzmann transport (11 atoms, 13 bands, 590 irreducible k-points): 9 s on 4 vCPUs (AMD EPYC).", "Together these used 4.7 vCPU-hours."]}}